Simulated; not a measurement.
{"formula": "BaV6O11", "space_group": "Cmcm", "property": "a calculation that gave no result", "of": {"calculation": "a core-hole calculation", "settings": {"element": "O", "functional": "r2scan+u"}}, "method": {"name": "a core-hole calculation in r²SCAN+U, for the crystal as relaxed in r²SCAN+U (U = 1 eV on V)", "program": "dft"}, "notes": ["The remaining notes are on the crystal's structure and ground state.", "In our tests on oxides, the gap in r²SCAN with a U missed measured ones by 0.5 eV on average, and was about as often too wide as too narrow.", "r²SCAN+U can choose the wrong magnetic order, or give one to a crystal that really has none.", "With a U, an order of the d orbitals can distort a crystal far more than it really does."], "structure": {"cell": {"a": 5.801, "b": 10.159, "c": 13.315}, "sites": [["Ba", "4c", 0, 0.1692, 0.25], ["V", "4a", 0, 0, 0], ["V", "4c", 0, 0.834, 0.25], ["V", "8d", 0.25, 0.25, 0], ["V", "8f", 0, 0.4965, 0.6469], ["O", "4c", 0, 0.6529, 0.25], ["O", "8f", 0, 0.1716, 0.5847], ["O", "8f", 0, 0.3262, 0.0765], ["O", "8g", 0.2212, 0.4279, 0.25], ["O", "16h", 0.2429, 0.0885, 0.0783]], "relaxed_in": "r²SCAN+U (U = 1 eV on V)", "starting_structure": "a calculated one from the Materials Project"}, "ground_state": {"method": "r²SCAN+U", "program": "dft", "energy_above_hull_meV_per_atom": 10, "magnetic_order": "ferromagnetic"}, "notes_on_the_results": {"notes": ["The DFT code gave no binding energy, since with the hole the supercell's moments or occupations changed by more than it allows for a hole.", "The remaining notes are on the crystal's structure and ground state.", "The crystal's relaxation began in space group P6_3/mmc with 36 atoms in the primitive cell, and didn't keep that symmetry."]}, "run_times": {"this_calculation": ["r²SCAN+U single point (36 atoms, 24 k-points, spin-polarised): 54 s on 4 vCPUs (Intel Xeon).", "PBEsol+U DFPT permittivity and Born charges with their ground state (36 atoms, 108 k-points, further k-points of its own for the field's response, spin-polarised): 16 min on 16 vCPUs (AMD EPYC).", "pydefect, image-charge correction: 2 s on 4 vCPUs (AMD EPYC).", "r²SCAN+U ΔSCF core-level binding energy from a ground state and a core-hole run, 3 runs (108 atoms, 8 k-points, spin-polarised): 9.4 to 9.9 min each on 16 vCPUs (AMD EPYC), summing to 29 min.", "r²SCAN+U ΔSCF core-level binding energy from a ground state and a core-hole run, with its final state rejected (108 atoms, 8 k-points, spin-polarised): 17 min on 16 vCPUs (AMD EPYC).", "Together these used 17 vCPU-hours."]}}